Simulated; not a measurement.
{"formula": "ZnTe", "space_group": "F-43m", "property": "the band gap in LAK, TASK, mTASK or HLE17, semilocal stand-ins for a hybrid", "method": {"name": "a meta-GGA made for gaps, starting from the crystal as relaxed in r²SCAN+rVV10", "program": "VASP 6.6.1", "settings": {"functional": "mTASK"}, "run_in": "mTASK", "in_general": "Each meta-GGA is self-consistent on the ground state's structure and magnetic order, without spin–orbit coupling. In our tests against measured gaps, mean errors for s–p semiconductors and wide-gap insulators were: TASK +0.1 and −0.5 eV, mTASK +0.4 and +0.5, LAK −0.2 and −2.4, HLE17 −0.3 and −1.7, and r²SCAN −0.6 and −2.5. All were low for oxides with empty d shells, and TASK averaged −0.7 in oxides and fluorides. VASP gives the levels, and our own scripts find the band edges. Any check in GPAW calls Libxc through a wrapper of our own for LAK and HLE17, and makes some of its PAW files afresh."}, "structure": {"cell": {"a": 6.082}, "sites": [["Zn", "4a", 0, 0, 0], ["Te", "4c", 0.25, 0.25, 0.25]], "relaxed_in": "r²SCAN+rVV10", "starting_structure": "a measured one from the Crystallography Open Database"}, "values": {"band_gap_in_mTASK_in_eV": 2.66, "excess_of_the_least_direct_gap_over_the_band_gap_in_mTASK_in_eV": 0}, "notes_on_the_results": {"notes": ["Band gap in mTASK, by VASP, on the structure that r²SCAN+rVV10 gave: 2.66 eV, direct, at Γ.", "Band gap in r²SCAN+rVV10 itself, by our DFT code in the ground state: 1.83 eV, direct, at Γ."]}, "run_times": {"this_calculation": ["VASP, mTASK ground state and band-edge search (2 atoms, 6×6×6 k-mesh): 38 s on 16 vCPUs (AMD EPYC)."]}}